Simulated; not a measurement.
{"reaction": "[ScF₃(H₂O)₃] + F⁻ ⇌ [ScF₄(H₂O)₂]⁻ + H₂O", "what": "Binding of F⁻, to give Sc(III) with 4 × fluoride, at a net charge of −1", "ligand": {"name": "fluoride", "as_a_neutral_molecule": "HF", "SMILES_without_its_movable_protons,_and_with_its_donors_numbered": "[F-:1]"}, "about": "An equilibrium in water at 25 °C and infinite dilution, of the sort that decides what wet etches, cleans and polishes dissolve and keep in solution. A complex here has one central atom, and is given in its lowest form found, with whatever number of bound waters that has. Ions and ligands are crossed to fill series, so many of these species would really precipitate, polymerise or react further, or form too slowly to be seen, and none of that is considered.", "series": ["Binding of F⁻, to give M(III) with 4 × fluoride, at a net charge of −1", "Binding of L, with a charge of −1, to give Sc(III) with 4 × L, at a net charge of −1", "Binding of F⁻, to give Sc(III) with n × fluoride, at a net charge of +3 − n"], "method": {"solvent": "There are two models of the water, both inside a continuum. The fuller one gives each solute 12 explicit outer waters, beyond any that are bound to its centre. The other has no outer waters. The continuum has no hydrogen bonds, and hydrates small or highly charged ions too weakly, so without outer waters a reaction that neutralises charge is often too favourable by many powers of ten.", "structures": "The learned potential OrbMol-v2, with a cheap continuum and corrections from DFT, searched the number of bound waters, the donors, the protons' places, the shape and the conformation. The lowest forms were then relaxed in B3LYP-D4 by PySCF, in C-PCM water with SMD's radii, with def2-SVP on H to F, def2-TZVP on heavier atoms (less the main groups' f functions), and diffuse functions on N, chalcogens and halogens. They were ranked by their free energy in ωB97M-V, the main method, less 8 kJ/mol for each bound water, which is our estimate of its gain from outer waters. The lowest was given outer waters, as were any close second and any likely form with one or two more bound waters, which may last only among outer ones. The lowest of those was then taken, by that method and the potential's vibrations, or by DFT's own where those were in doubt. It's used in every method. The model with no outer waters uses the form from which that cluster was begun, which needn't be its own lowest. Except under its clusters, a species is described below as it is with no outer waters.", "outer_waters": "The learned potential searched about 250 arrangements of the outer waters on that form, and B3LYP-D4 relaxed the whole of the likeliest cluster in which the solute keeps its protons and ligands. Its vibrations are from one-sided differences of DFT's forces, less the potential's estimate of their anharmonic error. A solute X has the chemical potential of X(H₂O)₁₂, less that of (H₂O)₁₂ at a twelfth of the liquid's concentration. One minimum so stands for the liquid's many arrangements. Bound waters may come off as it relaxes, which leaves more than 12 outer ones, and those further ones are subtracted at water's own chemical potential. The solute's conformation isn't searched again among the waters, so it may keep an inner hydrogen bond that they would really open. A free ligand, or an ion with only water's ligands, usually has the mean of two or three independent searches. Any CCSD(T) value with outer waters is ωB97M-V's, plus what CCSD(T) changes in the reaction without them, in which each proton is for this counted as H₃O⁺ less H₂O. There is none if a species has another form among the waters.", "free_energies": "All methods share the terms for nuclear motion: a rigid rotor with B3LYP-D4's unscaled harmonic vibrations, from differences of its forces, with Grimme's free-rotor entropy for modes under about 100 cm⁻¹. Small imaginary wavenumbers, which waters' nearly free turns often give, count as real. The terms include the spin's multiplicity and the symmetry number, which for a complex and its clusters is that of its donors on the nearest ideal polyhedron, halved if it's chiral and its ligand isn't. A linear complex has the whole molecule's, if that is larger. Other forms, conformers and orbital degeneracy aren't counted. Solutes are at 1 mol/L, and water is the pure liquid.", "energies": "Final energies are single points by PySCF, in the def2-TZVPD basis with density fitting, in SMD's continuum of water at 25 °C, with SMD18's radii for Br and I and at least 2 Å for each metal. Elements past Kr have def2's scalar-relativistic core potentials, and there is no other relativity, no spin–orbit coupling and no counterpoise correction. The second continuum is C-PCM, with 1.2 times the van der Waals radii (1.32 Å for H, and at least 2.4 Å for metals) and no surface tensions. The values in a vacuum are on the same structures. There most ions with two or more negative charges don't bind their last electrons, which only the basis holds in. CCSD(T) is a composite estimate of its basis limit in a vacuum, with ωB97M-V's solvation energy added: Hartree–Fock in quadruple zeta, MP2's correlation extrapolated from triple and quadruple zeta (both by PySCF), and Psi4's DLPNO-CCSD(T) less its local MP2 in triple zeta, with its normal cut-offs, but for a tight one on pairs and looser ones on triples. The bases are jun-cc-pV(n+d)Z for H, B to F and Al to Cl, cc-pwCVnZ for the d block, and aug-cc-pwCVnZ less its highest diffuse shell for the heavier p block, with core potentials from Cu on. The d block's outer cores and the heavier p block's d shells are correlated, and other cores are frozen. On 14 small reactions of ours, the local approximation was 0.014 eV (0.6% of their mean size) from canonical CCSD(T) on average, and at most 0.04 eV (3%), and bound every complex a little too weakly.", "water": "With outer waters, a water molecule's chemical potential is the step from (H₂O)₁₂ to (H₂O)₁₃, by the means of about 16 searches of each. Without them, it's that of one molecule in the continuum, at 55.34 mol/L.", "properties": "Charges, spins and Wiberg's bond orders are of ωB97M-V's orbitals in SMD, in intrinsic atomic orbitals that are built on the free atoms' Hartree–Fock orbitals. The frontier levels are that calculation's too, where the lowest empty one is often a diffuse state, and the dipole is about the centre of mass.", "tests": "Of 464 species that were searched again with twice the starts, 13 came out over 14 kJ/mol lower with outer waters, which is 2.5 powers of ten in a constant, and 13 as much higher. The largest fall was 25 kJ/mol. Of 925 searches of outer waters on ions that had several, 1 ended over 25 kJ/mol above their middle one, or the lower of two. Such a stray is left out, but wouldn't be noticed in a complex with a ligand, which nearly always has only one. In 189 reactions with no outer waters, ωB97M-V/def2-QZVPPD was 2.9 kJ/mol from the main method on average (4.2% of their free energies' mean size). In 189 reactions with no outer waters, ωB97M-V by Psi4 was 0.9 kJ/mol from the main method on average (1.3% of their free energies' mean size).", "runs": "The runs below include those on rival forms, whose warnings needn't apply to the forms that are used."}, "results": [{"model": "with 12 outer waters", "equation": "[ScF₃(H₂O)₃] + F⁻ ⇌ [ScF₄(H₂O)₂]⁻ + H₂O", "known_error": "Against 553 binding constants that were measured, or follow from measured constants, ωB97M-V's values with 12 outer waters were 2.5 powers of ten off on average (50% of their mean size), with a mean error of +1.8. The other methods' average misses were: PBE0-D3(BJ) 3.3, r²SCAN-D4 2.9, CCSD(T) 2.5 (on 131). Between like-charged cases that differ only in the ion or the ligand, the 2741 changes were off by 67% of their measured mean size, and 92% of the 1754 of a power of ten or more had the right sign. Within one oxidation state, the 2708 changes were off by 67% of their measured mean size, and 92% of the 1736 of a power of ten or more had the right sign. The check of ωB97M-V, whose marks were 2 powers of ten, 50% and 85%, was missed. For the 270 with a ligand that we class, like this one, as binding by one donor, the mean error was +0.3, with a standard deviation of 1.9. For the 16 with this case's charges, the mean error was −0.1, with a standard deviation of 2.0. For the 7 with this ion, the mean error was +0.7, with a standard deviation of 2.4. For the 44 with this ligand, the mean error was +0.1, with a standard deviation of 1.5.", "scatter": "Independent searches of one solute's outer waters scatter by about 6 kJ/mol, which here is a standard deviation of about 1.5 in the value.", "log₁₀ K of binding": {"ωB97M-V": 4.8, "PBE0-D3(BJ)": 4.8, "r²SCAN-D4": 4.3, "CCSD(T)": 6.2}, "agreement": "The 4 methods agree in sign, and span 1.9, or 40% of ωB97M-V's value. They share the structures and the model of the water, whose errors aren't in that spread."}, {"model": "with no outer waters", "equation": "[ScF₃(H₂O)₃] + F⁻ ⇌ [ScF₄(H₂O)₂]⁻ + H₂O", "known_error": "Against 553 binding constants that were measured, or follow from measured constants, ωB97M-V's values with no outer waters were 9.3 powers of ten off on average (185% of their mean size), with a mean error of +9.3. The other methods' average misses were: PBE0-D3(BJ) 10.0, r²SCAN-D4 10.1, LC-ωPBE-D3(BJ) 10.4, CCSD(T) 9.1 (on 188). Between like-charged cases that differ only in the ion or the ligand, the 2741 changes were off by 121% of their measured mean size, and 93% of the 1754 of a power of ten or more had the right sign. Within one oxidation state, the 2708 changes were off by 120% of their measured mean size, and 93% of the 1736 of a power of ten or more had the right sign. The check of ωB97M-V, whose marks were 2 powers of ten, 50% and 85%, was missed. For the 270 with a ligand that we class, like this one, as binding by one donor, the mean error was +6.9, with a standard deviation of 5.1. For the 16 with this case's charges, the mean error was +8.7, with a standard deviation of 4.2. For the 7 with this ion, the mean error was +13.3, with a standard deviation of 3.9. For the 44 with this ligand, the mean error was +14.4, with a standard deviation of 3.7.", "log₁₀ K of binding": {"ωB97M-V": 14.7, "PBE0-D3(BJ)": 14.6, "r²SCAN-D4": 15.6, "LC-ωPBE-D3(BJ)": 14.0, "CCSD(T)": 16.1}, "agreement": "The 5 methods agree in sign, and span 2.1, or 14% of ωB97M-V's value. They share the structures and the model of the water, whose errors aren't in that spread.", "in_another_continuum": {"ωB97M-V in C-PCM": 15.9}}], "free_energy's_parts_kJ_per_mol": {"ωB97M-V energy in a vacuum": -283.3, "ωB97M-V SMD solvation": 197.9, "B3LYP-D4 nuclear motion, with spin and symmetry": 1.3, "total with no outer waters": -84.1, "ωB97M-V change to the model with outer waters": 56.8, "total with 12 outer waters": -27.3}, "species": [{"species": "[ScF₃(H₂O)₃]", "spin": "singlet", "coordination_number": 6, "shape": "octahedral", "opposite_each_other": ["F and H₂O", "F and H₂O", "F and H₂O"], "bonds_to_the_centre": [{"donor": "F", "B3LYP-D4_lengths_Å": [1.937, 1.938, 1.939], "ωB97M-V_bond_orders": [0.62, 0.62, 0.62]}, {"donor": "H₂O", "B3LYP-D4_lengths_Å": [2.265, 2.267, 2.268], "ωB97M-V_bond_orders": [0.27, 0.27, 0.27]}], "ωB97M-V_charges_e": {"Sc": 1.46, "F, on average": -0.64, "H₂O, on average": 0.15}, "most_positive_proton": {"on": "O", "ωB97M-V_charge_e": 0.436, "B3LYP-D4_bond_length_Å": 0.971}, "ωB97M-V_levels_eV": {"highest filled": -12.208, "lowest empty": 0.544}, "ωB97M-V_dipole_D": 18.5, "ωB97M-V_SMD_solvation_energy_kJ_per_mol": -242.6, "CCSD_T1_diagnostic": 0.0154, "B3LYP-D4_zero_point_energy_kJ_per_mol": 201.5, "symmetry_number": 3, "searched": {"relaxations by the learned potential": 352, "constitutions ranked by DFT": 18, "forms that DFT began to relax": 9}, "other_forms": [{"form": "[ScF₃(H₂O)₄]", "spin": "singlet", "shape": "pentagonal bipyramidal", "donors": {"F": 3, "H₂O": 4}, "free_energy_above_it_with_no_outer_waters_kJ_per_mol": {"ωB97M-V": 25.7, "PBE0-D3(BJ)": 31.9, "r²SCAN-D4": 23.0, "LC-ωPBE-D3(BJ)": 34.3}}, {"form": "[ScF₃(H₂O)₂]", "spin": "singlet", "shape": "trigonal bipyramidal", "donors": {"F": 3, "H₂O": 2}, "free_energy_above_it_with_no_outer_waters_kJ_per_mol": {"ωB97M-V": 18.6, "PBE0-D3(BJ)": 12.5, "r²SCAN-D4": 18.3, "LC-ωPBE-D3(BJ)": 13.0}}], "forms_compared_with_outer_waters": {"about": "Each is from its own search, and as DFT left it. Their free energies are by ωB97M-V and the learned potential's vibrations, and are unsure by about 10 kJ/mol. ", "forms": [{"form": "[ScF₃(H₂O)₃]", "spin": "singlet", "shape": "octahedral", "donors": {"F": 3, "H₂O": 3}, "free_energy_kJ_per_mol": 0}, {"form": "[ScF₃(H₂O)₄]", "spin": "singlet", "shape": "capped trigonal prismatic", "donors": {"F": 3, "H₂O": 4}, "free_energy_kJ_per_mol": 46}]}, "its_clusters_with_outer_waters": [{"hydrogen_bonds_given_to_the_outer_waters": 6, "hydrogen_bonds_taken_from_them": 5, "ωB97M-V_charge_on_them_e": 0.21, "B3LYP-D4_bonds_to_the_centre_Å": {"F": [1.963, 1.965, 1.971], "H₂O": [2.188, 2.239, 2.256]}, "ωB97M-V_chemical_potential_less_that_with_no_outer_waters_kJ_per_mol": -16.5}]}, {"species": "F⁻", "spin": "singlet", "ωB97M-V_most_negative_donor's_charge_e": -1.0, "ωB97M-V_levels_eV": {"highest filled": -10.196, "lowest empty": 3.901}, "ωB97M-V_dipole_D": 0.0, "ωB97M-V_SMD_solvation_energy_kJ_per_mol": -358.7, "CCSD_T1_diagnostic": 0.0207, "B3LYP-D4_zero_point_energy_kJ_per_mol": 0.0, "symmetry_number": 1, "its_clusters_with_outer_waters": [{"hydrogen_bonds_given_to_the_outer_waters": 0, "hydrogen_bonds_taken_from_them": 5, "ωB97M-V_charge_on_them_e": -0.36, "ωB97M-V_chemical_potential_less_that_with_no_outer_waters_kJ_per_mol": -73.5}, {"hydrogen_bonds_given_to_the_outer_waters": 0, "hydrogen_bonds_taken_from_them": 4, "ωB97M-V_charge_on_them_e": -0.35, "ωB97M-V_chemical_potential_less_that_with_no_outer_waters_kJ_per_mol": -68.4}, {"hydrogen_bonds_given_to_the_outer_waters": 0, "hydrogen_bonds_taken_from_them": 4, "ωB97M-V_charge_on_them_e": -0.33, "ωB97M-V_chemical_potential_less_that_with_no_outer_waters_kJ_per_mol": -70.5}]}, {"species": "[ScF₄(H₂O)₂]⁻", "spin": "singlet", "coordination_number": 6, "shape": "octahedral", "opposite_each_other": ["F and F", "F and H₂O", "F and H₂O"], "bonds_to_the_centre": [{"donor": "F", "B3LYP-D4_lengths_Å": [1.96, 1.961, 1.985, 1.986], "ωB97M-V_bond_orders": [0.59, 0.59, 0.53, 0.53]}, {"donor": "H₂O", "B3LYP-D4_lengths_Å": [2.315, 2.316], "ωB97M-V_bond_orders": [0.24, 0.24]}], "ωB97M-V_charges_e": {"Sc": 1.43, "F, on average": -0.67, "H₂O, on average": 0.13}, "most_positive_proton": {"on": "O", "ωB97M-V_charge_e": 0.429, "B3LYP-D4_bond_length_Å": 0.97}, "ωB97M-V_levels_eV": {"highest filled": -11.792, "lowest empty": 0.689}, "ωB97M-V_dipole_D": 14.09, "ωB97M-V_SMD_solvation_energy_kJ_per_mol": -372.6, "CCSD_T1_diagnostic": 0.0155, "B3LYP-D4_zero_point_energy_kJ_per_mol": 143.2, "symmetry_number": 2, "searched": {"relaxations by the learned potential": 352, "constitutions ranked by DFT": 15, "forms that DFT began to relax": 10}, "other_forms": [{"form": "[ScF₄(H₂O)]⁻", "spin": "singlet", "shape": "trigonal bipyramidal", "donors": {"F": 4, "H₂O": 1}, "free_energy_above_it_with_no_outer_waters_kJ_per_mol": {"ωB97M-V": 8.7, "PBE0-D3(BJ)": 1.3, "r²SCAN-D4": 7.9, "LC-ωPBE-D3(BJ)": 2.5}}], "B3LYP-D4_harmonic_wavenumbers_cm⁻¹": "90 92 96 139 146 154 163 171 176 180 188 242 266 290 311 445 466 475 480 508 509 1571 1573 3764 3766 3840 3840", "B3LYP-D4_atoms_Å": "Sc 0.000 0.000 0.000; F 0.390 1.615 1.087; F 0.909 0.577 -1.639; F -1.057 -1.472 -0.813; F 1.456 -1.111 0.699; O -1.839 1.255 -0.636; O -1.272 -0.549 1.855; H -1.543 0.174 2.443; H -2.103 1.994 -0.065; H -2.658 0.776 -0.838; H -2.075 -1.071 1.698", "its_clusters_with_outer_waters": [{"hydrogen_bonds_given_to_the_outer_waters": 4, "hydrogen_bonds_taken_from_them": 6, "ωB97M-V_charge_on_them_e": -0.03, "B3LYP-D4_bonds_to_the_centre_Å": {"F": [1.971, 1.993, 2.02, 2.03], "H₂O": [2.199, 2.229]}, "ωB97M-V_chemical_potential_less_that_with_no_outer_waters_kJ_per_mol": -39.5}], "the_first_cluster's_B3LYP-D4_atoms_Å": "Sc 0.000 0.000 0.000; F 0.914 1.719 0.575; F 0.932 -0.011 -1.737; F -1.140 -1.585 -0.402; F 1.377 -1.130 0.952; O -1.642 1.203 -0.833; O -1.099 0.086 1.937; H -1.177 0.877 2.525; H -1.608 2.199 -0.801; H -2.559 0.958 -0.525; H -1.956 -0.391 1.940; O -4.102 0.560 0.075; H -3.922 -0.193 0.673; H -4.357 1.315 0.660; O -2.375 4.065 1.970; H -2.399 4.937 2.392; H -1.848 3.484 2.577; O -1.609 3.893 -0.688; H -1.833 4.026 0.262; H -0.646 4.077 -0.755; O -1.030 2.293 3.515; H -1.290 2.206 4.445; H -0.032 2.320 3.503; O 1.615 2.187 3.114; H 1.437 2.101 2.149; H 1.857 1.265 3.369; O -3.128 -1.760 1.371; H -2.460 -1.853 0.652; H -2.798 -2.350 2.091; O -1.896 -3.327 3.285; H -1.779 -2.819 4.102; H -0.998 -3.354 2.870; O 1.518 2.232 -3.146; H 1.315 1.396 -2.674; H 1.454 2.912 -2.444; O 1.154 3.900 -0.880; H 1.165 3.120 -0.272; H 1.786 4.536 -0.512; O 2.178 -0.519 3.459; H 1.534 -0.949 4.041; H 1.892 -0.764 2.548; O 0.516 -3.468 1.991; H 1.245 -3.771 2.552; H 0.834 -2.622 1.598; O -4.767 2.773 1.568; H -5.143 2.566 2.437; H -3.934 3.269 1.759"}], "run_times": ["a search by a learned potential (OrbMol-v2, with a cheap continuum), with single points by B3LYP-D4 in C-PCM water in PySCF, 3 runs (3 to 19 atoms): 18 to 242 s each on 8 vCPUs (AMD EPYC).", "relaxation of the likeliest forms by B3LYP-D4 in C-PCM water, in PySCF, 4 runs (11 to 19 atoms): 102 to 283 s each on 8 vCPUs (AMD EPYC, Intel Xeon).", "a search by a learned potential (OrbMol-v2, with a cheap continuum), with single points and forces by B3LYP-D4 in C-PCM water in PySCF, 2 runs (17 to 19 atoms): 142 to 198 s each on 8 vCPUs (Intel Xeon).", "relaxation of the likeliest forms by B3LYP-D4 in C-PCM water, in PySCF (3 atoms): 17 s on 4 vCPUs (AMD EPYC).", "vibrations by B3LYP-D4 in C-PCM water, in PySCF, 4 runs (3 to 11 atoms): 5 to 229 s each on 4 vCPUs (AMD EPYC, Intel Xeon).", "def2-TZVPD single points in PySCF, in four functionals in SMD water, and in ωB97M-V also in C-PCM and a vacuum, 10 runs (1 to 16 atoms): 8 to 309 s each on 4 vCPUs (AMD EPYC, Intel Xeon).", "vibrations by B3LYP-D4 in C-PCM water, in PySCF, 2 runs (13 to 16 atoms): 143 to 188 s each on 16 vCPUs (AMD EPYC).", "a search for forms with more bound waters by a learned potential (OrbMol-v2, with a cheap continuum), with single points by B3LYP-D4 in C-PCM water in PySCF, 2 runs (17 to 19 atoms): 53 s each on 8 vCPUs (Intel Xeon).", "a search of outer waters by a learned potential (OrbMol-v2, with a cheap continuum), 7 runs (37 to 55 atoms): 409 to 824 s each on 32 vCPUs (AMD EPYC, Intel Xeon).", "relaxation with outer waters by B3LYP-D4 in C-PCM water, in PySCF, 7 runs (37 to 55 atoms): 219 to 2,490 s each on 16 vCPUs (AMD EPYC, Intel Xeon).", "def2-TZVPD single points in PySCF, in three functionals in SMD water, 3 runs (47 to 50 atoms): 868 to 990 s each on 16 vCPUs (AMD EPYC).", "def2-TZVPD single points in PySCF, in three functionals in SMD water (55 atoms): 575 s on 32 vCPUs (AMD EPYC).", "vibrations with outer waters by B3LYP-D4 in C-PCM water, in PySCF, 7 runs (37 to 49 atoms): 590 to 1,474 s each on 32 vCPUs (AMD EPYC, Intel Xeon).", "single point by B3LYP-D4 in C-PCM water, in PySCF (1 atoms): 10 s on 4 vCPUs (AMD EPYC).", "def2-TZVPD single points in PySCF, in three functionals in SMD water, 3 runs (37 atoms): 510 to 528 s each on 8 vCPUs (AMD EPYC)."]}